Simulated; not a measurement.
{"formula": "BaSrV4N8", "space_group": "P-31m", "property": "lattice thermal conductivity", "of": {"temperature_K": 600}, "method": {"name": "the phonons' Boltzmann equation with three-phonon, four-phonon and isotope scattering, and wave-like tunnelling between branches, on forces from r²SCAN", "program": "The DFT code, phono3py 4.13 and FourPhonon 1.3, with our own scripts for the force constants", "known_error": "In our test of r²SCAN near 300 K on 44 crystals that are bonded in three dimensions, it lay typically 13% above single crystals' measured values and 50% above polycrystals', and one in ten was off by a factor of 2."}, "notes": ["The crystal is taken as perfectly ordered, and any mixing of its elements on one kind of site, as in a solid solution, would usually lower the conductivity, and greatly if their masses differ widely.", "The conductivity is a mean over directions, for the perfect lattice as it is at 0 K, whether or not that survives to this temperature.", "The force constants were fitted to the forces in 86 randomly displaced supercells, with Born charges found by perturbation theory with r²SCAN.", "The strongest bonds set the cubic forces' share, which says little of a loosely held atom.", "The carriers' medians are weighted by the heat that each mode carries, and that of the free path needn't be the product of the other two. These medians follow whichever modes still carry the heat, so more scattering can raise them.", "The carriers' speed along a direction is only its part that way, and the figures that name no direction are of the mean.", "Branches are counted from the lowest at each wavevector.", "The phonons' mesh has 567 wavevectors, and a listed mode's share of the heat is that of all its equivalent wavevectors together. The modes nearest Γ also stand for the longer waves that the mesh misses, so their shares, and those of the lowest frequencies, depend on the mesh.", "Tunnelling between branches is in the conductivity, and is left out of the shares of the heat and of the medians.", "An element's sites are numbered in the order in which the structure lists them.", "Wavevectors q are in the reciprocal axes of the conventional cell.", "The remaining notes are on the crystal's structure and ground state.", "The gap in r²SCAN is typically 20 to 30% too narrow, by our tests."], "values": {"conductivity_W_per_m_K": 3.0, "conductivity_by_axis_W_per_m_K": {"a": 3.7, "b": 3.7, "c": 1.6}, "isotopically_pure_conductivity_W_per_m_K": 3.0, "conductivity_in_100_nm_grains_W_per_m_K": 2.5, "conductivity_by_axis_within_one_100_nm_grain_W_per_m_K": {"a": 3.1, "b": 3.1, "c": 1.2}, "frequency_below_which_heat_is_carried_in_100_nm_grains_cm-1": {"50%": 77, "90%": 601}, "percent_of_heat_by_the_lowest_three_branches_in_100_nm_grains": 56, "lattice_thermal_diffusivity_mm2_per_s": 1.2, "isochoric_heat_capacity_MJ_per_m3_K": 2.54, "heat_carriers": {"median_free_path_nm": 15, "median_speed_km_per_s": 3.0, "median_lifetime_ps": 5.5, "percent_of_heat_capacity_that_carries_half_the_heat": 1.0}, "heat_carriers_along_the_best_direction": {"median_speed_km_per_s": 2.2, "median_lifetime_ps": 5.1, "percent_of_heat_capacity_that_carries_half_the_heat": 0.82}, "heat_carriers_along_the_worst_direction": {"median_speed_km_per_s": 2.2, "median_lifetime_ps": 10, "percent_of_heat_capacity_that_carries_half_the_heat": 0.19}, "frequency_below_which_heat_is_carried_cm-1": {"50%": 62, "90%": 360}, "percent_of_heat_by_frequency_cm-1": {"0 to 100": 65, "100 to 200": 12, "200 to 300": 8, "300 to 400": 5, "400 to 500": 1, "500 to 600": 1, "600 to 700": 2, "700 to 800": 2, "over 800": 4}, "percent_of_heat_by_branch": {"1": 22, "2": 24, "3": 19, "4": 0, "5": 1, "6": 1, "7 to 42": 34}, "modes_that_carry_the_most_heat": [{"branch": 3, "at": "q = (1/9, 0, 0)", "equivalent_wavevectors": 6, "frequency_cm-1": 50, "speed_km_per_s": 5.8, "lifetime_ps": 13, "percent_of_heat": 7.2}, {"branch": 3, "at": "q = (1/9, 0, 1/7)", "equivalent_wavevectors": 12, "frequency_cm-1": 56, "speed_km_per_s": 5.0, "lifetime_ps": 7.3, "percent_of_heat": 4.8}, {"branch": 2, "at": "q = (1/9, 0, 0)", "equivalent_wavevectors": 6, "frequency_cm-1": 28, "speed_km_per_s": 3.5, "lifetime_ps": 22, "percent_of_heat": 4.5}, {"branch": 1, "at": "q = (1/9, 0, 0)", "equivalent_wavevectors": 6, "frequency_cm-1": 23, "speed_km_per_s": 3.1, "lifetime_ps": 24, "percent_of_heat": 3.7}, {"branch": 1, "at": "q = (1/9, 0, 1/7)", "equivalent_wavevectors": 12, "frequency_cm-1": 31, "speed_km_per_s": 3.1, "lifetime_ps": 15, "percent_of_heat": 3.7}, {"branch": 2, "at": "q = (1/9, 0, 1/7)", "equivalent_wavevectors": 12, "frequency_cm-1": 32, "speed_km_per_s": 3.3, "lifetime_ps": 12, "percent_of_heat": 3.4}, {"branch": 3, "at": "q = (0, 0, 1/7)", "equivalent_wavevectors": 2, "frequency_cm-1": 32, "speed_km_per_s": 5.1, "lifetime_ps": 21, "percent_of_heat": 2.2}, {"branch": 2, "at": "q = (1/9, 0, 2/7)", "equivalent_wavevectors": 12, "frequency_cm-1": 45, "speed_km_per_s": 2.8, "lifetime_ps": 11, "percent_of_heat": 1.7}], "heat_capacity_weighted_anharmonic_linewidth_percent_of_frequency": 3.0, "cubic_forces_at_classical_thermal_displacements_percent_of_harmonic": 20, "four_phonon_percent_of_heat_carrying_phonons_scattering": 10, "tunnelling_percent_of_conductivity": 14}, "structure": {"cell": {"a": 5.441, "c": 8.06}, "sites": [["Ba", "1a", 0, 0, 0], ["Sr", "1b", 0, 0, 0.5], ["V", "4h", "1/3", "2/3", 0.2211], ["N", "2c", "1/3", "2/3", 0], ["N", "6k", 0.3668, 0, 0.2833]], "relaxed_in": "r²SCAN", "starting_structure": "a calculated one, made by putting other elements into a structure from the Materials Project or the Crystallography Open Database and relaxing it with the learned potential PET-OMat"}, "ground_state": {"method": "r²SCAN", "program": "dft", "energy_above_hull_meV_per_atom": 0, "magnetic_order": "none"}, "notes_on_the_results": {"notes": ["The conductivity would be 10% higher without four-phonon scattering, and unchanged in the relaxation-time approximation.", "Our own correction for the longest sound waves, which phono3py's mesh samples poorly, gives 11% of the conductivity.", "The grains' walls are taken to scatter every phonon. The conductivity in grains includes 0.43 W/(m K) of tunnelling, which was calculated again with the walls' scattering added to the modes' widths. The values by axis within one grain include tunnelling.", "Tunnelling isn't calculated again for the mean values without four-phonon scattering and with one isotope of each element, but is held at 0.43 W/(m K).", "By the fitted force constants, the lowest optical mode at Γ is 93 cm⁻¹, moving the atoms mostly perpendicular to c, with 57% of its kinetic energy on Ba and 39% on Sr; and the lowest mode of the waves that double the cell, at A, is 46 cm⁻¹, moving the atoms mostly perpendicular to c, with 48% of its kinetic energy on Ba, 34% on V and 18% on N (13% on N2). A mode can be low because its atoms are heavy, so these shares needn't show which atom is held most loosely.", "A separate calculation of its harmonic spectrum, by frozen waves, found no imaginary mode at its own wavevectors."]}, "run_times": {"this_property": ["Drawing of randomly displaced supercells: 2 s on 4 vCPUs (AMD EPYC).", "r²SCAN single point, 40 runs: from 10 s (42 atoms, 2×2×2 k-mesh) to 93 s (70 atoms, 2×2×2 k-mesh) on 4 vCPUs, summing to 24 min.", "r²SCAN single point, 49 runs: from 7 s (56 atoms, 6 k-points) to 22 s (70 atoms, 2×2×2 k-mesh) on 16 vCPUs, summing to 11 min.", "r²SCAN single point (70 atoms, 2×2×2 k-mesh): 3 s on one H100 GPU.", "r²SCAN DFPT permittivity and Born charges with their ground state (14 atoms, 81 k-points, further k-points of its own for the field's response): 15 s on 16 vCPUs (AMD EPYC).", "phono3py and FourPhonon, phonon Boltzmann transport with three-phonon scattering and randomly sampled four-phonon processes, after a fit of force constants to given forces (14 atoms, 567 three-phonon q-points): 3.7 min on 16 vCPUs (AMD EPYC).", "Together these used 5.7 vCPU-hours and 3 s of an H100."]}}